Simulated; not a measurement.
{"formula": "Co2SiO4", "space_group": "Pnma", "property": "sound speeds, the Debye temperature, and rough estimates of the thermal conductivity", "method": {"name": "Christoffel's equation for sound, starting from the crystal as relaxed in BEEF-vdW", "program": "VASP 6.6.1", "in_general": "The elastic constants, from strained cells in the ground state's own method, give the speeds and the Debye temperature. Cahill's model gives the conductivity of a glass, and Slack's formula a rough one for the crystal, with no scattering calculated and the anharmonicity guessed from Poisson's ratio. In our test on 51 measured crystals, with r²SCAN's elastic constants, Slack's was typically off by a factor of 2.6, either way. The ground state's own program gives the stresses. Our own scripts fit the elastic constants to them, and apply the published formulas."}, "values": {"longitudinal_sound_speed_of_a_polycrystal_in_km/s": null, "shear_sound_speed_of_a_polycrystal_in_km/s": null, "Debye_mean_of_the_sound_speeds_in_km/s": null, "highest_sound_speed_in_any_direction_in_km/s": null, "lowest_sound_speed_in_any_direction_in_km/s": null, "acoustic_impedance_of_a_polycrystal_in_MRayl": null, "Debye_temperature_from_the_elastic_constants_in_K": null, "least_lattice_thermal_conductivity_at_300_K_by_Cahill's_model_in_W/(m_K)": null, "lattice_thermal_conductivity_at_300_K_by_Slack's_formula_in_W/(m_K)": null}, "structure": {"cell": {"a": 10.424, "b": 6.049, "c": 4.851}, "sites": [["Co", "4a", 0, 0, 0], ["Co", "4c", 0.221, 0.25, 0.4918], ["Si", "4c", 0.4045, 0.25, 0.9278], ["O", "4c", 0.0509, 0.25, 0.7137], ["O", "4c", 0.4074, 0.25, 0.2648], ["O", "8d", 0.1641, 0.5332, 0.2812]], "relaxed_in": "BEEF-vdW", "starting_structure": "a measured one from the Crystallography Open Database"}, "notes_on_the_results": {"notes": ["Sound, from the elastic constants by VASP's BEEF-vdW: not settled, since a strained cell's calculation failed."]}, "run_times": {"this_calculation": ["The learned potential PET-OMat, finite-difference Hessian to precondition DFT's relaxation, 5 runs (28 atoms): 15 to 19 s each on 4 vCPUs (AMD EPYC), summing to 84 s.", "VASP, BEEF-vdW relaxation in a fixed cell for the elastic constants, 4 runs (28 atoms, 400 k-points, spin-polarised): from 75 min (3 steps) to 3.6 h (7 steps) on 32 vCPUs, summing to 9.8 h.", "VASP, BEEF-vdW relaxation in a fixed cell for the elastic constants, unfinished (28 atoms, 400 k-points, spin-polarised): 5.0 h on 32 vCPUs (AMD EPYC).", "Together these used 474 vCPU-hours."]}}